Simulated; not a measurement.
{"formula": "PtPb", "space_group": "P6_3/mmc", "property": "relaxed structure and ground state", "method": {"name": "optB86b-vdW", "program": "VASP 6.6.1", "in_general": "The crystal is relaxed with density functional theory in VASP, a plane-wave PAW code, using optB86b-vdW, a nonlocal van der Waals functional, with spin. DFT starts from a learned potential's guess (PET-MAD or PET-OMat) where that lies near the starting structure, and from the starting structure too where the guess goes far. A few collinear magnetic orders are tried wherever a moment survives, and the relaxation keeps the starting symmetry unless such an order lowers it. All this is at 0 K, for perfectly ordered crystals, without zero-point energy, spin–orbit coupling or a Hubbard U. VASP gives the energies, forces and stresses, and our own optimiser moves the atoms and the cell, with the stress corrected for the finite cutoff."}, "structure": {"cell": {"a": 4.34, "c": 5.526}, "sites": [["Pt", "2a", 0, 0, 0], ["Pb", "2c", "1/3", "2/3", 0.25]], "relaxed_in": "optB86b-vdW", "starting_structure": "a calculated one from the Materials Project", "before_relaxation": {"space_group": "P6_3/mmc", "cell": {"a": 4.327, "c": 5.525}, "sites": [["Pt", "2a", 0, 0, 0], ["Pb", "2c", "1/3", "2/3", 0.25]]}}, "values": {"volume_Å3_per_atom": 22.53, "density_g_per_cm3": 14.82, "formation_energy_eV_per_atom": -0.194, "band_gap_eV": 0.0, "magnetic_order": "none"}, "notes_on_the_results": {"notes": ["Relaxed PtPb: space group P6_3/mmc, 4 atoms in the primitive cell, 22.53 Å³ per atom, 14.82 g/cm³", "Neighbours: Pt has 2 Pt at 2.76 Å and 6 Pb at 2.86 Å. Pb has 6 Pt at 2.86 Å. The shortest Pb–Pb distance is 3.73 Å.", "Formation energy: −0.194 eV per atom, from fcc Pt (space group Fm-3m) and fcc Pb (space group Fm-3m).", "Magnetism: no moments. No lower state came from starting with parallel or opposed spins.", "Band gap (optB86b-vdW): none, so it is a metal. The density of states at the Fermi level, averaged over about 0.1 eV, is 0.53 per eV per atom."]}, "run_times": {"this_calculation": ["VASP, optB86b-vdW single point, 8 runs (light settings): from 26 s (4 atoms, 100 k-points, spin-polarised) to 2.9 min (8 atoms, 192 k-points, spin-polarised) on 16 vCPUs, summing to 12 min.", "The learned potential PET-OMat, finite-difference Hessian to precondition DFT's relaxation, 2 runs (4 atoms): 9 to 10 s each on 4 vCPUs (AMD EPYC).", "VASP, optB86b-vdW relaxation, 2 runs (4 atoms, 3 steps): 59 s (294 k-points) and 2.0 min (1,440 k-points) on 16 vCPUs (AMD EPYC).", "VASP, optB86b-vdW single point with band energies (4 atoms, 567 k-points, bands at 114 k-points): 58 s on 16 vCPUs (AMD EPYC).", "Together these used 4.3 vCPU-hours."]}}